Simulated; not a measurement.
{"formula": "Bi4Mg(P2O7)4", "space_group": "P1", "property": "magnetic ground state among collinear orders", "method": {"name": "r²SCAN", "program": "dft", "known_error": "On oxides and halides that come out as metals without a U in our tests, it told rightly whether a magnet has a net moment or is an antiferromagnet in 25 of 44, and gave moments to 32 of 38 that have no magnetic order. Its competing phases and elements may have used any of our builds. Put on one zero, their energies agreed within 0.13 meV per atom in nine of ten, but about one magnetic run in fifty ended in another state."}, "notes": ["The moments are spins alone, and a site's is that within a sphere whose radius is about 0.4 of its atom's shortest bond.", "A label such as Bi1 counts that element's sites, in the structure's order.", "The values with spin–orbit coupling rest on a further run, with no atom moved and the spins started along c. All the others leave it out.", "Without a U, r²SCAN can turn an insulating oxide or halide with moments into a metal.", "r²SCAN can give a metal moments that are too large, or that the real one lacks, and can choose the wrong order."], "caution": "Some of these results are doubtful; see the notes after them.", "values": {"magnetic_order": "ferromagnetic", "kind_of_order_is_decided_in_this_method": false, "net_moment_μB_per_formula_unit": 1.2, "magnetisation_T": 0.023, "site_moments_μB": {"Bi1": 0.08, "O2": 0.05, "O7": 0.05, "O8": 0.13, "O11": 0.07, "O12": 0.05, "O18": 0.06, "O19": 0.07, "O20": 0.05, "O23": 0.05, "O24": 0.05, "O27": 0.08}, "spin_polarisation_at_fermi_level_percent": -10, "with_spin_orbit": {"net_spin_moment_μB_per_formula_unit": 1.19}, "without_it_on_the_same_k_points": {"net_spin_moment_μB_per_formula_unit": 1.2}, "list_of_orders": [{"order": "parallel spins", "energy_meV_per_magnetic_atom": 0}, {"order": "no moments", "energy_meV_per_magnetic_atom": 12.7}]}, "structure": {"cell": {"a": 5.155, "b": 8.84, "c": 13.667, "alpha": 75.62, "beta": 88.94, "gamma": 90.65}, "sites": [["Bi", "1a", 0, 0, 0], ["Bi", "1a", 0.037, 0.5827, 0.5247], ["Bi", "1a", 0.5369, 0.1216, 0.4747], ["Bi", "1a", 0.5469, 0.54, 0.9545], ["Mg", "1a", 0.5528, 0.4489, 0.2242], ["P", "1a", 0.0916, 0.3267, 0.3243], ["P", "1a", 0.0339, 0.9099, 0.6192], ["P", "1a", 0.0225, 0.3273, 0.1052], ["P", "1a", 0.0358, 0.7493, 0.8379], ["P", "1a", 0.482, 0.8033, 0.1472], ["P", "1a", 0.5182, 0.7917, 0.3765], ["P", "1a", 0.5133, 0.2063, 0.8597], ["P", "1a", 0.5004, 0.3699, 0.6415], ["O", "1a", 0.0338, 0.8876, 0.7398], ["O", "1a", 0.095, 0.173, 0.0812], ["O", "1a", 0.1358, 0.167, 0.392], ["O", "1a", 0.2864, 0.4509, 0.3341], ["O", "1a", 0.1784, 0.3185, 0.2077], ["O", "1a", 0.133, 0.4692, 0.0295], ["O", "1a", 0.1934, 0.839, 0.1302], ["O", "1a", 0.2296, 0.7847, 0.403], ["O", "1a", 0.3144, 0.9423, 0.5824], ["O", "1a", 0.3214, 0.7149, 0.8567], ["O", "1a", 0.3335, 0.5069, 0.6508], ["O", "1a", 0.3555, 0.0575, 0.9078], ["O", "1a", 0.4201, 0.3512, 0.8885], ["O", "1a", 0.3936, 0.2983, 0.5603], ["O", "1a", 0.4734, 0.2297, 0.7431], ["O", "1a", 0.544, 0.7718, 0.2623], ["O", "1a", 0.5534, 0.6511, 0.1214], ["O", "1a", 0.6405, 0.9473, 0.3762], ["O", "1a", 0.6527, 0.65, 0.4401], ["O", "1a", 0.642, 0.9457, 0.09], ["O", "1a", 0.8106, 0.3722, 0.3247], ["O", "1a", 0.7349, 0.3439, 0.1255], ["O", "1a", 0.8014, 0.1769, 0.8832], ["O", "1a", 0.7893, 0.4076, 0.6331], ["O", "1a", 0.8545, 1.0448, 0.5855], ["O", "1a", 0.8653, 0.6143, 0.8281], ["O", "1a", 0.9062, 0.8133, 0.9233], ["O", "1a", 0.9304, 0.7567, 0.6011]], "relaxed_in": "r²SCAN", "starting_structure": "a calculated one from the Materials Project"}, "ground_state": {"method": "r²SCAN", "program": "dft", "energy_above_hull_meV_per_atom": 102}, "notes_on_the_results": {"notes": ["A second start reached a lower form with another magnetic state, so the kind of order isn't decided.", "By their coarse meshes of k-points, the list's energies can be several meV off.", "The polarisation is averaged over about 0.1 eV, and is negative since it favours the minority spin.", "The crystal's relaxation moved far from the starting structure.", "Started from a learned potential's guess instead, DFT relaxes the crystal into another form, with space group P1 and 14.83 Å³ per atom, which is 3 meV per atom lower. That form has no moments.", "Another structure of this formula, one from the Materials Project in space group P1 too but with its atoms arranged differently, lies 32 meV per atom below the crystal.", "The magnetic order is undecided, since no order with opposed spins was tried. The values are for parallel spins.", "This is the lowest state found from two collinear starts. The list's distances and energies, per magnetic atom, are from rougher runs with fewer k-points, on the structure relaxed from parallel spins. With the two compared states relaxed and with the full k-points, the best other state lies 2.1 meV per magnetic atom higher. The atoms that count as magnetic here are 1/4 of the Bi and 1/7 of the O.", "The ground state's Fermi level lies about 0.4 eV below a gap of about 4.4 eV, with 2 holes between them for every 41 atoms. A functional without exact exchange, or a high symmetry, can spread out a carrier that the real crystal traps. It isn't a half-metal: the minority spin has a gap of 0.14 eV, but the Fermi level lies 0.07 eV below it.", "By the formula's charges, its Bi has a partly filled s shell, so in the real crystal those ions may split into two valences, and have no moments. In our tests the lowest forms of BaBiO₃, SrBiO₃ and BiO₂ had two Bi sites and no moments."]}}